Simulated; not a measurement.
{"material": "amorphous SiO₂/largely crystalline HfO₂ with an oxide layer of 50% Bi and 50% La", "family": "dipole layers between amorphous silica and largely crystalline hafnia", "design": {"dopant": "La", "codopant": "Bi", "share": 50}, "added_cations_1e14_per_cm2": {"Bi": 3.63, "La": 3.63}, "method": "Learned potentials made this structure. NEP89 quenched the two films, and PET-MAD relaxed them, and then, with every mass set to 25 u, melted the middle of the stack at 5000 K, held it at 3200 K for 4.5 ps, cooled it to 1400 K in 9 ps and then to 100 K, and relaxed it. r²SCAN at 500 eV (PAW, Γ point, dipole correction) then relaxed it for up to 12 steps, towards 0.12 eV/Å. Atoms tagged 0 stayed where the potentials put them, and those tagged 2 moved as one body. The undoped stacks' and crystalline oxides' values were calculated beforehand in the DFT code, with the same PAW files. A threshold shift is the vacuum step of a blank, which is the same stack with a layer of HfO₂, less this stack's.", "check_against_measurements": "This method missed its check: for six elements, differences between mean shifts were 0.32 V off, where 0.25 was allowed and predicting no change gives 0.44. That supports a large change's direction, and not its size. The other quantities are unchecked. No measured shift was compared for Bi.", "limits": "There is no silicon channel, gate metal or fixed charge, and the layer was put at the interface by hand. The potentials have no explicit long-range electrostatics. PET-MAD's energies favour large dipoles more than r²SCAN's do, so it probably exaggerates differences between layers. The slab's free faces can set its gap. The melt's height is fixed by an assumed volume for each oxide, which the added thickness mostly repeats.", "note": "This is one small glass. Its step scatters from glass to glass by 0.6 to 1.2 V, depending on the layer, so only the mean of many is a prediction. A state's shares are as the DFT code divides it among the atoms, and another division would give other shares.", "zero_of_the_shifts": "The blank only adds HfO₂ to HfO₂, which should shift nothing, yet its vacuum step lies 0.26 ± 0.05 V from that of the stack with no layer, for an unknown cause. So the zero of these shifts is unsure by about that much, and those from the blank were mostly more negative than the measured ones.", "threshold_shift_of_all_cells_V": {"mean": -0.727, "standard_error": 0.077, "cells": 128, "mean_from_the_stack_with_no_layer": -0.463}, "r2SCAN": {"vacuum_step_hafnia_less_silica_eV": 0.229, "slab_gap_eV": 3.25, "highest_filled_state_shares": {"O": 0.95, "Si": 0.0, "Hf": 0.04, "La": 0.01, "Bi": 0.0}, "lowest_empty_state_shares": {"O": 0.44, "Si": 0.03, "Hf": 0.01, "La": 0.01, "Bi": 0.52}, "threshold_shift_V": -2.232, "largest_force_left_eV_per_angstrom": 0.099, "dopants": {"Bi": {"effective_coordination_number": 3.05, "oxygen_bond_angstrom": 2.136, "share_of_its_oxygens_on_Si": 0.69, "share_of_its_oxygens_on_Hf": 0.23}, "La": {"effective_coordination_number": 6.06, "oxygen_bond_angstrom": 2.476, "share_of_its_oxygens_on_Si": 0.27, "share_of_its_oxygens_on_Hf": 0.73}}, "Si_O_Si_bridges": 40, "oxygens_on_one_Si": 17, "O_O_bonds": 0}, "structure_from_the_learned_potentials": {"cell_angstrom": [10.5, 10.5, 30.0], "elements": "O O Si O Si Si Si O O O O Si O O O O O O O Si O Si O Si O Si Si O O Si O Si O O O O O Si O O Si O Si Si O O Si O O O O Si Si O O O Si O Si O O O O O O O O Si O Si Si O Hf O O Hf O Hf O O Hf O Hf O O O O O Hf Hf O O Hf O O O O Hf O O Hf O O O O O O O Hf Hf O O O O Hf O Hf O Hf Hf O O Hf Hf Hf O O Hf O O Hf O Hf O O O O Hf O Hf O O O O La Bi O O La Bi Bi La O O O O La Bi O O O O O O", "tags": "01110001101101101001010101101101101111000100010111111011000110001001110122111111122221211221121121211211112212212122222112221121222221112211212111111111111111111111", "positions_angstrom": [[1.367, 3.552, 9.076], [1.767, 3.516, 11.734], [6.876, 4.855, 9.59], [5.895, 6.493, 13.016], [2.68, 0.043, 7.281], [1.785, 3.06, 7.579], [7.221, 2.867, 5.964], [3.65, 9.863, 12.711], [10.355, 10.2, 11.96], [1.906, 1.447, 7.512], [3.794, 1.953, 11.975], [3.191, 8.456, 12.051], [5.672, 4.278, 8.668], [1.175, 9.003, 17.183], [6.962, 8.41, 11.349], [3.459, 10.0, 8.627], [4.145, 0.292, 18.237], [0.466, 3.497, 6.654], [2.461, 7.602, 8.606], [10.438, 6.404, 14.799], [6.526, 1.433, 5.563], [6.465, 1.778, 14.57], [8.234, 2.994, 7.317], [6.909, 9.906, 10.675], [9.153, 5.465, 6.587], [6.813, 6.827, 11.697], [3.065, 3.255, 12.687], [6.089, 9.77, 6.797], [7.941, 0.525, 11.206], [4.63, 0.609, 12.263], [8.081, 5.749, 8.905], [0.294, 9.007, 11.006], [10.454, 5.153, 10.731], [5.876, 3.805, 6.177], [10.125, 2.516, 10.768], [9.836, 7.7, 11.047], [6.14, 5.96, 10.522], [0.705, 3.711, 10.563], [10.291, 7.312, 7.9], [7.688, 7.738, 7.375], [4.943, 3.433, 7.488], [9.854, 4.978, 15.452], [8.811, 6.591, 7.708], [9.366, 3.856, 6.434], [3.839, 0.305, 6.133], [4.024, 8.22, 10.703], [5.399, 0.698, 6.529], [4.29, 5.639, 14.844], [0.08, 6.11, 13.175], [1.323, 6.846, 15.462], [3.404, 7.189, 12.993], [9.834, 6.254, 11.758], [10.104, 4.349, 17.176], [5.242, 8.067, 8.587], [7.505, 3.59, 10.368], [9.88, 3.848, 18.996], [3.756, 8.474, 9.158], [8.5, 3.417, 5.045], [6.584, 8.789, 7.964], [6.095, 1.056, 15.966], [1.665, 8.459, 11.643], [1.533, 9.385, 6.984], [3.312, 3.668, 7.278], [7.314, 9.8, 9.013], [5.432, 0.061, 10.934], [0.505, 9.265, 9.377], [5.182, 1.82, 7.72], [10.035, 1.379, 16.67], [8.225, 6.088, 12.058], [4.342, 5.902, 13.28], [1.046, 8.33, 8.163], [2.659, 3.058, 14.206], [8.438, 9.624, 23.421], [4.94, 0.56, 24.948], [6.188, 8.676, 16.369], [3.177, 3.45, 20.566], [1.385, 9.205, 21.29], [5.086, 6.972, 16.078], [9.306, 7.538, 15.022], [5.096, 9.451, 21.297], [10.494, 2.915, 20.678], [10.185, 5.492, 23.139], [1.433, 4.373, 23.425], [3.188, 0.236, 23.136], [3.186, 5.483, 23.13], [3.038, 8.426, 19.247], [10.188, 0.241, 23.128], [6.738, 4.149, 19.254], [4.744, 10.186, 16.434], [6.688, 6.959, 24.521], [1.436, 0.558, 24.949], [6.886, 6.669, 18.998], [5.295, 0.229, 19.842], [1.433, 3.0, 24.899], [5.012, 6.948, 20.784], [1.393, 4.186, 21.379], [4.932, 3.002, 24.903], [8.391, 5.274, 19.527], [3.185, 2.958, 22.943], [6.758, 9.352, 19.177], [6.523, 2.964, 20.876], [8.435, 5.812, 24.955], [9.012, 0.398, 17.49], [4.02, 3.642, 18.715], [3.125, 0.533, 15.67], [9.713, 8.816, 19.086], [10.186, 8.215, 22.942], [6.686, 8.213, 22.938], [6.738, 7.974, 20.724], [10.187, 6.962, 24.527], [4.937, 5.81, 24.944], [8.52, 6.741, 20.927], [10.188, 2.965, 22.941], [8.463, 3.901, 21.214], [3.188, 6.957, 24.518], [3.187, 8.209, 22.934], [10.188, 1.708, 24.523], [6.688, 0.24, 23.131], [6.688, 1.706, 24.526], [5.052, 5.45, 19.301], [9.966, 1.038, 20.277], [8.438, 0.558, 24.949], [1.437, 9.623, 23.42], [3.187, 1.706, 24.527], [10.155, 8.052, 20.891], [5.044, 4.315, 21.285], [8.436, 8.254, 24.894], [2.929, 7.456, 20.886], [4.936, 8.251, 24.892], [8.439, 3.0, 24.896], [4.936, 4.368, 23.424], [6.688, 5.488, 23.133], [8.437, 4.375, 23.426], [4.711, 1.861, 20.805], [0.992, 6.81, 20.238], [8.374, 9.393, 21.292], [1.439, 8.252, 24.893], [4.938, 9.622, 23.42], [7.048, 1.323, 19.855], [8.56, 10.494, 19.43], [1.439, 5.811, 24.95], [1.226, 4.452, 17.195], [6.682, 2.961, 22.946], [10.323, 0.69, 15.187], [1.848, 6.745, 17.858], [9.886, 1.397, 13.214], [4.258, 6.272, 17.655], [6.92, 6.048, 16.012], [2.861, 2.842, 16.519], [7.605, 4.798, 14.534], [1.73, 9.284, 15.237], [8.32, 7.992, 16.997], [9.422, 2.913, 16.645], [9.361, 5.795, 17.751], [4.009, 4.588, 12.422], [5.647, 0.883, 13.466], [1.613, 10.395, 19.049], [8.491, 1.886, 9.651], [8.005, 1.823, 14.069], [3.115, 5.572, 20.016], [1.809, 2.103, 20.017], [6.042, 3.344, 14.737], [3.693, 8.454, 15.833], [1.007, 1.506, 17.34]]}, "structure_after_r2SCAN": {"cell_angstrom": [10.5, 10.5, 30.0], "elements": "O O Si O Si Si Si O O O O Si O O O O O O O Si O Si O Si O Si Si O O Si O Si O O O O O Si O O Si O Si Si O O Si O O O O Si Si O O O Si O Si O O O O O O O O Si O Si Si O Hf O O Hf O Hf O O Hf O Hf O O O O O Hf Hf O O Hf O O O O Hf O O Hf O O O O O O O Hf Hf O O O O Hf O Hf O Hf Hf O O Hf Hf Hf O O Hf O O Hf O Hf O O O O Hf O Hf O O O O La Bi O O La Bi Bi La O O O O La Bi O O O O O O", "tags": "01110001101101101001010101101101101111000100010111111011000110001001110122111111122221211221121121211211112212212122222112221121222221112211212111111111111111111111", "positions_angstrom": [[1.367, 3.552, 9.076], [1.976, 3.598, 11.683], [6.905, 4.812, 9.594], [6.016, 6.549, 13.025], [2.68, 0.043, 7.281], [1.785, 3.06, 7.579], [7.221, 2.867, 5.964], [3.935, 9.797, 12.784], [10.474, 10.432, 11.815], [1.906, 1.447, 7.512], [3.904, 1.893, 11.951], [3.33, 8.457, 12.092], [5.672, 4.278, 8.668], [1.692, 8.739, 17.215], [7.072, 8.393, 11.316], [3.459, 10.0, 8.627], [4.706, -0.008, 18.212], [0.466, 3.497, 6.654], [2.461, 7.602, 8.606], [10.764, 6.204, 14.822], [6.526, 1.433, 5.563], [6.907, 1.598, 14.475], [8.234, 2.994, 7.317], [6.981, 9.894, 10.654], [9.153, 5.465, 6.587], [6.943, 6.816, 11.709], [3.24, 3.23, 12.661], [6.089, 9.77, 6.797], [8.005, 0.514, 11.172], [4.811, 0.595, 12.255], [8.081, 5.749, 8.905], [0.416, 9.116, 11.04], [10.64, 5.29, 10.691], [5.876, 3.805, 6.177], [10.187, 2.707, 10.982], [9.991, 7.803, 11.231], [6.232, 5.91, 10.577], [0.824, 3.806, 10.606], [10.291, 7.312, 7.9], [7.688, 7.738, 7.375], [4.943, 3.433, 7.488], [10.234, 4.729, 15.428], [8.811, 6.591, 7.708], [9.366, 3.856, 6.434], [3.839, 0.305, 6.133], [4.051, 8.2, 10.689], [5.399, 0.698, 6.529], [4.514, 5.523, 14.824], [0.264, 5.988, 13.174], [1.679, 6.634, 15.427], [3.49, 7.118, 12.964], [9.99, 6.298, 11.802], [10.554, 4.056, 17.182], [5.242, 8.067, 8.587], [7.543, 3.523, 10.308], [10.383, 3.518, 18.978], [3.756, 8.474, 9.158], [8.5, 3.417, 5.045], [6.584, 8.789, 7.964], [6.666, 0.645, 15.746], [1.8, 8.663, 11.728], [1.533, 9.385, 6.984], [3.312, 3.668, 7.278], [7.314, 9.8, 9.013], [5.5, 0.031, 10.879], [0.505, 9.265, 9.377], [5.182, 1.82, 7.72], [10.486, 1.088, 16.699], [8.376, 6.102, 12.046], [4.505, 5.876, 13.28], [1.046, 8.33, 8.163], [2.816, 2.943, 14.162], [8.969, 9.243, 23.442], [5.471, 0.179, 24.969], [6.609, 8.375, 16.446], [3.69, 3.116, 20.557], [1.916, 8.829, 21.308], [5.52, 6.7, 16.07], [9.638, 7.311, 15.12], [5.629, 9.103, 21.306], [11.008, 2.595, 20.696], [10.716, 5.111, 23.16], [1.964, 3.992, 23.446], [3.719, -0.145, 23.157], [3.717, 5.102, 23.151], [3.581, 8.12, 19.27], [10.719, -0.14, 23.149], [7.236, 3.802, 19.274], [5.23, 9.925, 16.391], [7.218, 6.578, 24.542], [1.966, 0.177, 24.97], [7.398, 6.33, 19.022], [5.828, -0.126, 19.837], [1.964, 2.619, 24.92], [5.532, 6.598, 20.797], [1.915, 3.838, 21.394], [5.463, 2.621, 24.924], [8.885, 4.92, 19.551], [3.716, 2.577, 22.964], [7.314, 9.0, 19.21], [7.031, 2.616, 20.896], [8.966, 5.431, 24.976], [9.505, 0.134, 17.581], [4.501, 3.337, 18.688], [3.628, 0.33, 15.649], [10.257, 8.506, 19.118], [10.717, 7.834, 22.963], [7.217, 7.832, 22.959], [7.251, 7.621, 20.76], [10.718, 6.581, 24.548], [5.468, 5.429, 24.965], [9.047, 6.388, 20.94], [10.719, 2.584, 22.962], [8.989, 3.548, 21.219], [3.719, 6.576, 24.538], [3.718, 7.828, 22.955], [10.719, 1.327, 24.544], [7.219, -0.14, 23.152], [7.219, 1.325, 24.547], [5.552, 5.119, 19.293], [10.508, 0.706, 20.346], [8.969, 0.177, 24.97], [1.968, 9.242, 23.441], [3.718, 1.326, 24.548], [10.68, 7.689, 20.909], [5.554, 3.961, 21.293], [8.967, 7.873, 24.915], [3.459, 7.13, 20.897], [5.467, 7.87, 24.913], [8.97, 2.619, 24.917], [5.467, 3.988, 23.445], [7.219, 5.107, 23.154], [8.968, 3.994, 23.447], [5.218, 1.519, 20.763], [1.508, 6.478, 20.184], [8.912, 9.034, 21.322], [1.97, 7.871, 24.914], [5.469, 9.242, 23.441], [7.568, 0.968, 19.91], [9.096, 10.172, 19.512], [1.97, 5.43, 24.971], [1.67, 4.19, 17.138], [7.213, 2.58, 22.966], [10.642, 0.402, 15.198], [2.325, 6.46, 17.868], [10.429, 1.452, 13.355], [4.74, 5.983, 17.662], [7.309, 5.744, 16.014], [3.305, 2.587, 16.504], [8.021, 4.539, 14.525], [2.187, 9.028, 15.269], [8.714, 7.703, 17.131], [9.89, 2.632, 16.61], [9.812, 5.478, 17.763], [4.234, 4.532, 12.432], [5.958, 0.96, 13.305], [2.118, 10.089, 19.092], [8.716, 1.876, 9.758], [8.422, 1.785, 13.887], [3.628, 5.249, 20.03], [2.312, 1.798, 19.978], [6.476, 3.119, 14.886], [4.152, 8.226, 15.782], [1.48, 1.211, 17.309]]}, "run_times": ["melt and quench of 2 cells with the learned potential PET-MAD, 64 runs (164 atoms): 2,328 to 7,603 s each on 4 vCPUs (AMD EPYC, Intel Xeon).", "r²SCAN relaxation, 128 runs (164 atoms): 131 to 1,027 s each on 16 vCPUs (AMD EPYC, Intel Xeon).", "HSE06 single point, 4 runs (164 atoms): 417 to 1,067 s each on 16 vCPUs (AMD EPYC, Intel Xeon)."]}